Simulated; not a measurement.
{"film": "amorphous In–Ga oxide (In:Ga = 2:1)", "defect": "two H in an oxygen vacancy", "method": "Plane-wave PAW DFT in VASP 6.6.1, with the potentials In_d, Ga_d_GW, Zn, O and H, at 450 eV, in a periodic amorphous cell of about 72 metal atoms, made self-consistent at the one k-point (¼, ¼, ¼). Each run begins with a rough one in PBEsol, which in a charged cell gives a BRMIX warning, as it starts from neutral atoms. Every run is a single point at a structure that r²SCAN relaxed in our DFT code, in a cell that a learned potential had quenched. A defect's structure is a minimum from a search about one site. It needn't be the lowest there, nor its charge the stable one. The cell has one defect for about 100 O, and a uniform background cancels any charge. Its O are matched to the perfect film's by the least movement, which also names any vacant site, and a distance from the defect is from the nearest of that site and its H. r²SCAN and LAK are meta-GGAs, and HSE06 is a screened hybrid. A quadrupole coupling, as NMR sees it, is C_Q = eQV_zz/h, where V_zz is the largest principal value in size of the electric field gradient at the nucleus, with the atoms at rest and no spin. η is that tensor's asymmetry, from 0 to 1, and near 1 the sign of C_Q means little. Q is 2.85783 for ²H, −25.58 for ¹⁷O, 772 for ¹¹⁵In, 107 for ⁷¹Ga and 122 for ⁶⁷Zn, in mb (Pyykkö, Mol. Phys. 116, 1328, 2018), the last good to 8%. The cores are frozen, so their polarisation is left out. The atoms described are any H, any hydroxyl's O, the nearest metal to any H on metal and, where electrons are trapped, the nearby metal or pair of metals whose spheres gain most s electrons in r²SCAN. Beside an H, those must also match the metals that hold the electrons in our DFT code. If that leaves no O or no metal, the most changed one is added, which is that within 4 Å whose 1s level the defect moves most, up or down. In, Ga and Zn count as bonded to O within 2.65, 2.35 and 2.5 Å, and to H within 2.45, 2.2 and 2.25, and H to O within 1.3.", "film's_making": "The film is modelled by 8 cubic, periodic and stoichiometric cells of 180 atoms, with no surface and no hydrogen of their own. A learned potential cooled each from a melt, at 10 K/ps from 1,900 to 700 K, at no pressure. r²SCAN relaxed the cells to zero pressure, though a cube keeps a shear stress of about 1 GPa, and aged them: it put a vacancy (neutral, and +2) or a proton at each O, or a hydride beside each metal atom, relaxed, undid that and relaxed again, and kept any form that was over 0.04 eV lower with no O–O or metal–metal bond. A wider search can still find lower ones. A sputtered or ALD film isn't made so, and its structure may differ.", "known_errors": "Against PySCF's r²SCAN with all electrons in 11 small molecules, the gradients at In, Ga and Zn were on average 10 to 12% too small with the usual potentials, and 2 to 4% with semicore ones, which free the next s and p shells. With either they were about 4% too small at O, and 3% too large at H. In four cells of amorphous InGaZnO₄, semicore potentials raised In's by 10%, Ga's by 9% and Zn's by 4%. No value here is corrected for that. In five defects' cells with the usual potentials, a cutoff of 600 eV or four k-points moved an element's in r²SCAN by under 1% on average. No larger cell was tried, and no second code has repeated a film.", "lab_check": "Against seven measured couplings of Zn, Ga and O in crystalline oxides and hydroxides, r²SCAN's median miss was 20%, which misses our bar of 15%, LAK's 20% and HSE06's 18%. r²SCAN's were 20 to 26% too small at three Ga, 43% at the one Zn, and up to 17% too large at three O. With semicore potentials, which we tried afterwards, its median miss was 18%. We found none at In or H, or in a film.", "series": "Quadrupole couplings: pairs of H in oxygen vacancies in amorphous In–Ga oxide (In:Ga = 2:1)", "cell": {"name": "cell 8, site 99", "atoms_with_no_defect": "In48 Ga24 O108", "side_Å": 13.11, "film's_density_g/cm³": 6.44}, "charge": "+2", "hydrogen_is": "one H on metal and a hydroxyl", "metals_about_the_vacant_site_in_the_perfect_film": "In2Ga2", "atoms_within_4_Å_of_the_defect_or_described_below,_by_their_numbers_in_this_cell,_xyz_in_Å": "the vacant site: -0.05 0.08 -0.23; H 179: 0.00 0.00 0.00; H 180: -0.98 1.90 -1.76; O 127: -0.63 2.62 -1.20; Ga 62: 1.12 -0.92 0.80; O 122: -1.86 0.42 -2.28; In 16: -0.83 1.89 0.75; In 27: -0.93 -1.34 -1.82; O 126: 0.85 2.52 -3.50; O 173: 0.02 -2.27 1.39; In 13: -0.94 0.86 -4.26; In 43: 0.41 4.23 -2.11; O 94: 2.44 0.99 -1.06; O 120: 0.56 -0.30 -2.99; O 86: -2.86 1.67 0.38; In 2: -3.66 0.91 -1.47; O 176: 1.15 2.26 1.35; O 78: 1.36 -0.30 2.58; Ga 60: 1.75 1.12 -2.75; O 140: 2.66 -1.48 0.03; O 128: -3.92 3.04 -1.51; O 77: -2.80 1.94 -4.38; In 18: -3.15 3.68 -3.34; O 111: 0.36 -2.95 -1.48; O 119: -2.31 -2.35 -0.45; O 174: -1.15 1.44 2.81; O 108: -1.37 4.96 -3.13; Ga 58: -3.25 3.81 0.05; Ga 48: 2.61 2.33 0.19; O 104: -1.68 3.84 1.25; Ga 51: 0.92 1.73 3.18; In 11: -0.64 -3.88 0.24", "nuclei": [{"nucleus": "²H of atom 179", "is": "an H on metal", "neighbours_(and_how_many_O_each_metal_has)": "Ga at 1.66 Å (3 O), In at 2.19 Å (5 O), In at 2.44 Å (5 O); nearest O at 2.66 and 2.84 Å", "C_Q_MHz": {"r²SCAN": 0.055, "LAK": 0.057, "HSE06": 0.056}, "η": {"r²SCAN": 0.48, "LAK": 0.49, "HSE06": 0.5}}, {"nucleus": "²H of atom 180", "is": "a hydroxyl's H", "neighbours_(and_how_many_O_each_metal_has)": "nearest O at 0.981 and 1.80 Å; its O has In at 2.09 Å (5 O), In at 2.12 Å (6 O)", "C_Q_MHz": {"r²SCAN": 0.242, "LAK": 0.241, "HSE06": 0.243}, "η": {"r²SCAN": 0.07, "LAK": 0.07, "HSE06": 0.07}}, {"nucleus": "¹⁷O of atom 127", "is": "a hydroxyl's O", "neighbours_(and_how_many_O_each_metal_has)": "In at 2.09 Å (5 O), In at 2.12 Å (6 O); H at 0.981 Å", "from_the_defect_Å": 0.98, "in_the_perfect_film": "Ga at 1.87 Å (5 O), In at 2.07 Å (6 O), In at 2.07 Å (5 O)", "moved_from_there_Å": 0.34, "in_the_perfect_film_in_r²SCAN": {"C_Q_MHz": 3.96, "η": 0.33}, "C_Q_MHz": {"r²SCAN": 6.26, "LAK": -6.1, "HSE06": 6.44}, "η": {"r²SCAN": 0.86, "LAK": 0.99, "HSE06": 0.81}}, {"nucleus": "⁷¹Ga of atom 62", "is": "the nearest metal to an H on metal", "neighbours": "O at 1.81, 1.84 and 1.90 Å; H at 1.66 Å; nearest metal In at 3.06 Å", "from_the_defect_Å": 1.66, "in_the_perfect_film": "O at 1.82, 1.85, 1.85 and 1.91 Å; nearest metal In at 3.08 Å", "moved_from_there_Å": 0.05, "in_the_perfect_film_in_r²SCAN": {"C_Q_MHz": 17.3, "η": 0.82}, "C_Q_MHz": {"r²SCAN": -17.3, "LAK": -17.5, "HSE06": -18.2}, "η": {"r²SCAN": 0.42, "LAK": 0.42, "HSE06": 0.4}}], "other_atoms_within_4_Å": {"columns": "the atom (and its neighbours), its distance from the defect in Å, C_Q in MHz in the perfect film in r²SCAN, the same here in r²SCAN, LAK and HSE06, and η here in r²SCAN", "rows": ["O 122 (In3) 1.80 4.64 4.16 3.81 4.44 0.31", "In 16 (5 O and 1 H, was 6 O) 2.19 170 295 293 312 0.26", "In 27 (5 O and 1 H, was 6 O) 2.30 -225 365 364 383 0.76", "O 126 (In3Ga) 2.60 -2.97 -2.75 -2.63 -2.84 0.36", "O 173 (In2Ga) 2.66 5.34 5.45 5.05 5.70 0.10", "In 13 (7 O, was 6 O) 2.71 -146 159 157 168 0.89", "In 43 (6 O, was 5 O) 2.73 -186 -175 -174 -185 1.00", "O 94 (InGa2) 2.78 6.26 5.24 4.96 5.39 0.50", "O 120 (In2Ga2) 2.85 -2.42 -2.24 -2.13 -2.32 0.86", "O 86 (In3Ga) 2.86 -2.64 -3.29 -3.09 -3.44 0.41", "In 2 (5 O) 2.86 146 -159 -158 -169 0.19", "O 176 (InGa2) 2.87 -4.89 5.21 4.87 5.40 0.72", "O 78 (In2Ga2) 2.93 1.57 1.70 1.61 1.75 0.51", "Ga 60 (4 O, was 5 O) 3.01 21.4 -14.7 -14.7 -15.5 0.32", "O 140 (In2Ga) 3.05 -3.72 -4.30 -4.13 -4.44 0.65", "O 128 (In2Ga) 3.16 3.37 3.38 3.22 3.46 0.71", "O 77 (In2Ga) 3.19 3.77 3.88 3.56 4.08 0.42", "In 18 (6 O) 3.22 340 318 316 334 0.42", "O 111 (In3Ga) 3.30 2.81 2.81 2.73 2.86 0.88", "O 119 (In3Ga) 3.32 1.86 1.91 1.82 1.98 0.90", "O 174 (In2Ga2) 3.36 -3.61 -3.50 -3.34 -3.62 0.20", "O 108 (In4) 3.37 -1.55 1.60 1.52 1.69 0.93", "Ga 58 (5 O) 3.47 15.4 16.4 16.5 17.0 0.62", "Ga 48 (4 O) 3.50 -13.9 -13.2 -13.1 -13.7 0.79", "O 104 (In3Ga) 3.64 1.62 1.44 1.37 1.50 0.57", "Ga 51 (6 O) 3.74 -26.3 -20.2 -20.5 -20.8 0.77", "In 11 (6 O) 3.94 310 302 301 317 0.37"]}, "run_times": ["r²SCAN ground state, with core levels and field gradients, in VASP, 2 runs (180 to 181 atoms): 652 to 670 s each on 16 vCPUs (AMD EPYC, Intel Xeon).", "LAK ground state, with core levels and field gradients, in VASP (181 atoms): 1,099 s on 16 vCPUs (AMD EPYC).", "HSE06 ground state, with core levels and field gradients, in VASP (181 atoms): 3,848 s on 16 vCPUs (Intel Xeon)."]}